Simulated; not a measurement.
{"formula": "Ta2O5", "space_group": "C2/c", "property": "point defect", "of": {"defect": "As on O's site", "site": ["O", "8f", 0.1103, 0.4452, 0.975]}, "method": {"name": "HSE06 supercell at one k-point, with the atoms relaxed from where r²SCAN left them after a search in PBEsol, and corrected for its size, with r²SCAN's changes of energy in a larger supercell of 168 atoms", "program": "VASP 6.6.1, with our DFT code for the band gap and the permittivities, and pydefect 0.10.1 for the correction", "known_error": "This sort of defect wasn't checked systematically, but donors' levels deeper than 0.1 eV were 0.3 eV from measured ones on average, and anion vacancies' 0.5 eV; those tests had no larger supercell and no relaxation in the hybrid. This method failed a later check on impurities of many sorts, though it would have passed without the cases in Ge. It missed 11 of 52 measured levels, and we allowed at most a fifth. With each missed one put at a band edge, it was off by 17% of the gap on average, and a guess of mid-gap by 24%. That leaves out 54 more, which it hadn't settled or hadn't been run for. Of the 33 in hosts other than Ge it missed 2, and was off by 9%, against that guess's 24%."}, "notes": ["In such a compound of Ta, HSE06's gap may be too wide as well as too narrow, and the levels' depths err with it.", "The remaining notes are on the crystal's structure and ground state.", "In a wide-gap oxide of Ti, V, Nb, Ta, Mo or W, the gap in r²SCAN is typically 0 to 15% below the measured edge of absorption, by our tests."], "caution": "Some of these results are doubtful; see the notes after them.", "values": {"host_band_gap_eV": 4.7, "stable_charges": [3, -1], "further_charges_may_be_stable": true, "transition_levels": [{"charges": "+3/-1", "above_valence_band_eV": 3.71, "below_conduction_band_eV": 1.0}]}, "structure": {"cell": {"a": 12.82, "b": 4.867, "c": 5.534, "beta": 103.83}, "sites": [["Ta", "8f", 0.1403, 0.2463, 0.2653], ["O", "4e", 0, 0.1032, 0.25], ["O", "8f", 0.1103, 0.4452, 0.975], ["O", "8f", 0.2049, 0.0707, 0.6276]], "relaxed_in": "r²SCAN", "starting_structure": "a calculated one from the Open Quantum Materials Database"}, "ground_state": {"method": "r²SCAN", "program": "our DFT code", "energy_above_hull_meV_per_atom": 0, "magnetic_order": "none"}, "notes_on_the_results": {"notes": ["Charges from +3 to −1 were calculated, in a supercell of 70 atoms whose images lie 9.7 Å apart. There, at one mean-value k-point, away from Γ, VASP relaxed 103 defect structures with PBEsol, and then, with r²SCAN, the best at each charge that the defect held. A relaxation stops, often at its first step in the second functional, once it is predicted to gain under 4 meV more in the first or 8 meV in the second, and that gain is counted. One that runs out of steps may have up to 50 meV left. The size correction (after Kumagai and Oba) uses a static permittivity of 20 to 47 by axis. Each of three sites of O had its own search through the charges. The numbers here are for the site O2, on which the defect costs least in r²SCAN, to within 0.05 eV, at a charge of +3.", "VASP then relaxed the perfect cell and five of the defect's structures in HSE06, on the same lattice. The perfect cell's atoms moved by up to 0.04 Å, which gained 0.08 eV, and the defect's structures were given the same moves beforehand. The valence-band top is the perfect cell's highest level, moved by r²SCAN's step from its k-point to the true top. The gap of 4.70 eV is HSE06's by our DFT code on r²SCAN's structure, plus the 0.01 eV by which relaxing widened it at the cell's k-point. These values leave out spin–orbit coupling, which narrows the ground state's gap by 0.04 eV.", "With r²SCAN, VASP also relaxed the states that are stable or nearly so in a larger supercell, of 168 atoms whose images lie 12.8 Å apart, and corrected them likewise. That changed their energies by +0.13 eV at +3, +0.11 eV at +2, +0.01 eV at +1, −0.03 eV at 0 and −0.04 eV at −1. HSE06 wasn't run in that cell, and its energies at those charges are given the same changes.", "As the Fermi level rises through the gap, the defect's charge goes from +3 to −1. (+3/−1) lies 3.71 eV above the valence-band top and 1.00 eV below the conduction-band bottom. It takes more than one electron at once (negative U), and there the charge +2 lies 0.51 eV higher, +1 lies 0.15 eV higher and 0 lies 0.13 eV higher.", "Counting from the valence-band top, the study from r²SCAN's energies, in HSE06's gap of 4.69 eV on r²SCAN's structure, has (+3/−1) at 3.58 eV.", "At a charge of −1, it has 3 Ta at 2.34 to 2.80 Å and 3 O at 2.61 to 2.82 Å, where O had 2 Ta at 1.83 to 1.99 Å, and lies 0.9 Å off the site. At a charge of +3, it has 2 O at 1.78 to 1.85 Å, where O had 2 Ta at 1.83 to 1.99 Å (of which 2 Ta are now 2.66 to 2.90 Å away), and lies 1.2 Å off the site, and one Ta atom has moved 1.8 Å away from the defect's site.", "At a charge of +1 it can rearrange, but the best such structure that was found misses being stable by 0.15 eV where it comes nearest: it has 1 O at 1.94 Å, where O had 2 Ta at 1.83 to 1.99 Å (of which 2 Ta are now 2.44 to 2.53 Å away), and lies 0.8 Å off the site.", "The defect's own relaxation in HSE06 gained 0.04 eV at +3, 0.02 eV at +2, 0.02 eV at +1, 0.03 eV at 0 and 0.02 eV at −1.", "The following capture's numbers are only for information, and aren't settled, since one of its two states isn't counted as stable. At a charge of −1 the defect can capture a hole from the valence-band top, which frees 3.58 eV. The atoms then move, by 3.6 amu^½ Å in mass-weighted distance, and give 0.82 eV to phonons, so the emission peaks at 2.76 eV. Of that relaxation, 0.32 eV is the correction for the cell's size, mostly for the ions' polarisation beyond it. The motion and its forces are only those within the cell. By the forces that set off that motion, the phonons' mean energy is 58 meV, and so the Huang–Rhys factor is 14. That makes the band 0.51 eV wide at half its height in the cold, and 0.57 eV at 300 K. The two states' parabolas cross 2.3 eV up, which is the classical barrier to capture without light. Any error in HSE06's gap passes into these energies. This capture is at the level (0/−1), 3.58 eV above the valence-band top and 1.12 eV below the conduction-band bottom. That isn't among the levels above, since the state at a charge of 0 misses being stable by 0.13 eV where it comes nearest. In that state, with one unpaired electron and 57% of the atoms' spin on one As, it has 3 Ta at 2.44 to 2.77 Å and 7 O at 2.65 to 2.92 Å, where O had 2 Ta at 1.83 to 1.99 Å and 4 O at 2.62 to 2.83 Å, and lies 0.9 Å off the site.", "The levels on the other sites are only for information, and are from r²SCAN's energies in the first supercell, counted from HSE06's valence-band top. On O1 it costs 1.12 eV more in mid-gap, and has (+3/+1) at 3.00 eV; (+1/−1) at 3.29 eV. On O3 it costs 1.16 eV more in mid-gap, and has (+3/+1) at 3.37 eV; (+1/−1) at 3.55 eV.", "No charge more positive than +3 was calculated, though it may reach one, so a level may be missing. Only the nearest neighbours are listed, so longer bonds may be left out. An element's sites are numbered in the order in which the structure lists them.", "The functionals r²SCAN and HSE06 agree that this defect can turn positive (a donor level) or negative (an acceptor level), and that it is stable at a charge of +3 and −1. A level counts here however deep it is, and needn't dope the crystal. Further charges may be stable in each. The one level that can be compared is (+3/−1): r²SCAN and HSE06 put it 76% and 79% of the way up their gaps, and differ by 3% of the gap. These results aren't independent: the hybrid starts from r²SCAN's structures and spins and tries no other charge, and r²SCAN takes HSE06's band edges. The defect wasn't calculated in DD-RSH-CAM."]}, "run_times": {"this_property": ["Our DFT code, r²SCAN single point (14 atoms, 60 k-points): 4 s on 4 vCPUs (AMD EPYC).", "Our DFT code, HSE06 single point with band energies (14 atoms, 36 k-points, bands at 7 k-points): 61 s on 16 vCPUs (AMD EPYC).", "Our DFT code, r²SCAN single point with band energies (14 atoms, 120 k-points, bands at 4 k-points): 8 s on 4 vCPUs (AMD EPYC).", "Our DFT code, r²SCAN DFPT Γ-point phonons, permittivity and Born charges with their ground state (14 atoms, 60 k-points, further k-points of its own for the field's response): 23 s on 16 vCPUs (AMD EPYC).", "pydefect, finite-size charge corrections, 114 runs: 1 to 3 s each on 4 vCPUs (AMD EPYC), summing to 3.7 min.", "Its runs, timed or not, include those on the perfect crystal, and the semilocal search for the defect's structures."]}}